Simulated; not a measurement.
{"material": "amorphous Al₇₆La₁₆Ti₈ oxide", "nominal_atomic_percent": {"Al": 29.92, "La": 6.3, "O": 60.63, "Ti": 3.15}, "how_its_cells_were_made": "The learned potential PET-MAD-S 1.6 cooled 6 melts of about 100 atoms (starting temperature 2700 to 3400 K) at 58 to 74 K/ps, with its pressure corrected to DFT's, to 45% of their starting temperature, and then to 300 K in a few ps. VASP, in r²SCAN+rVV10 without spin, then relaxed each glass's atoms and volume at 0 K. Springs kept the hot anions from pairing. So fast a quench leaves more disorder than a real glass has, and the composition may really crystallise or unmix.", "cell": "Number 6 of 6. One cell's values scatter about the glass's.", "atoms_in_the_cell": {"Al": 30, "La": 6, "O": 60, "Ti": 3}, "structure": {"method": "A learned potential's quench, last relaxed in r²SCAN+rVV10 by our DFT code.", "cubic_cell_side_angstrom": 10.577, "positions_angstrom": {"Al": [[4.71, 8.39, 0.3], [9.22, 5.38, 10.32], [6.08, 10.12, 2.23], [6.63, 3.51, 9.2], [8.8, 7.03, 7.63], [5.33, 4.59, 3.67], [9.25, 2.36, 9.3], [3.05, 3.15, 8.03], [2.69, 9.04, 3.04], [4.05, 0.15, 8.25], [7.58, 8.05, 10.23], [4.46, 3.65, 0.58], [5.74, 6.32, 8.53], [8.76, 9.26, 5.98], [7.13, 0.84, 4.77], [5.46, 7.57, 3.57], [3.0, 5.82, 6.92], [2.95, 5.98, 2.5], [0.53, 0.57, 4.62], [2.42, 3.82, 4.6], [0.25, 1.7, 7.13], [6.75, 1.26, 7.42], [5.37, 3.48, 6.14], [8.2, 6.76, 2.3], [2.02, 9.21, 10.53], [9.32, 3.05, 4.48], [7.09, 6.37, 5.51], [9.58, 9.88, 9.14], [6.58, 0.59, 10.11], [3.85, 0.69, 1.33]], "La": [[3.59, 0.87, 5.01], [0.94, 2.74, 1.81], [7.82, 3.02, 1.68], [1.4, 8.98, 7.41], [9.29, 9.79, 2.34], [0.36, 6.57, 4.41]], "O": [[7.15, 6.29, 7.41], [5.01, 10.24, 0.31], [1.28, 0.39, 6.43], [4.4, 6.1, 3.5], [9.96, 9.67, 4.83], [2.99, 3.81, 9.65], [8.57, 7.46, 5.78], [8.69, 6.89, 9.47], [1.9, 4.8, 3.24], [10.3, 6.13, 7.43], [5.89, 7.69, 5.36], [7.68, 1.59, 9.01], [2.05, 7.46, 2.72], [7.11, 10.0, 3.7], [9.67, 7.46, 2.9], [4.19, 3.5, 4.61], [0.33, 9.15, 10.07], [3.99, 4.31, 7.06], [1.43, 3.02, 7.43], [3.33, 2.3, 1.14], [5.58, 3.95, 2.08], [4.47, 6.85, 7.4], [8.29, 3.97, 9.73], [5.82, 1.59, 5.72], [3.75, 1.68, 7.53], [7.97, 9.7, 9.78], [7.75, 0.11, 6.32], [5.76, 2.47, 10.41], [10.51, 0.94, 2.93], [7.0, 6.53, 3.56], [3.08, 7.79, 10.55], [9.64, 4.57, 5.39], [9.78, 2.17, 0.38], [7.73, 8.15, 1.35], [5.76, 0.2, 8.48], [7.81, 2.25, 4.02], [0.43, 5.16, 10.49], [5.91, 7.69, 9.74], [2.47, 7.36, 5.95], [2.55, 10.0, 1.47], [9.66, 3.17, 7.76], [10.17, 0.84, 8.55], [1.82, 2.21, 4.32], [3.85, 9.66, 6.81], [1.77, 4.92, 5.85], [3.4, 5.24, 0.99], [9.45, 8.83, 7.65], [1.88, 10.06, 4.12], [5.6, 4.92, 9.54], [7.22, 0.55, 1.27], [10.07, 1.84, 5.51], [6.3, 4.73, 5.2], [4.08, 8.73, 4.16], [2.13, 6.09, 8.42], [4.72, 0.51, 2.84], [8.41, 5.42, 1.27], [6.42, 3.07, 7.51], [5.29, 8.41, 1.99], [2.71, 10.1, 9.16], [9.76, 3.68, 2.92]], "Ti": [[2.19, 5.45, 10.07], [4.21, 8.12, 5.97], [0.08, 4.45, 6.91]]}}, "density": {"method": "The volume that VASP's r²SCAN+rVV10 gave after the learned potential's quench.", "known_error": "It was 4% from the measured density (root mean square) in 45 oxide glasses and dense films.", "g_per_cm3": 3.85}, "thermal_conductivity": {"method": "Calculated by the harmonic theory of Allen and Feldman, in r²SCAN+rVV10 without spin, by our plane-wave PAW DFT code. That relaxed the cell's atoms again at its volume, to 0.003 eV/Å, and found its force constants by perturbation theory, at 500 eV and Γ. They were interpolated to 4×4×4 wavevectors, with the long-ranged forces of the Born charges. A mode's diffusivity sums its couplings to the others by the heat flux, and we gave that sum's delta function a Gaussian's standard deviation of 1.4 meV, which is four spacings of the lower half of the modes. The modes have Bose–Einstein statistics, and the structure is frozen at every temperature. Anharmonicity, the long free paths of sound waves, any electrons' heat and a film's interfaces are left out.", "known_error": "It usually reads low, and it failed its check on films. For about 55 bulk oxide glasses at room temperature, it gave a median 0.8 of the measured value, and 0.65 to 1.1 for eight in ten. About a quarter of those were measured as diffusivities, which we multiplied by our own heat capacities. For 19 oxide and nitride films the median was 0.8 too, but that range was 0.5 to 1.6, and it predicted the changes between one laboratory's films no better than assuming none. In–Zn and In–Ga–Zn oxides read 0.45 to 0.75, and no oxide of Hf or Zr could be checked. Other temperatures are nearly unchecked, and the cold values can be much lower still, as Si₃N₄'s was at 100 K.", "at_300_k_w_per_m_k": 1.17, "along_x_y_and_z_at_300_k_w_per_m_k": [1.07, 1.19, 1.24], "by_temperature_w_per_m_k": {"100 K": 0.483, "150 K": 0.734, "200 K": 0.925, "250 K": 1.06, "300 K": 1.17, "400 K": 1.3, "500 K": 1.37, "600 K": 1.42}}, "dielectric_response": {"method": "Perturbation theory in r²SCAN+rVV10 by our DFT code, on a shifted 2×2×2 mesh, with the ions' part from the harmonic modes at Γ. One soft mode can dominate that part in a cell.", "known_error": "These weren't themselves checked against measurements. In 356 oxide cells both constants were a median 2% above those of a method in VASP, whose static constant erred by about 25% against measured oxides. That one was 1.6 to 1.8 times too high for five of nine films with much La or Zr, and only 0.4 to 0.6 of the four highest measured constants, those of Nb₂O₅, SrTa₂O₆, LaLuO₃ and a bismuth borate.", "electronic_dielectric_constant": 3.21, "static_dielectric_constant": 12.7, "mean_born_charges_e": {"Al": 2.8, "La": 3.95, "O": -1.99, "Ti": 3.93}}, "run_times": ["r²SCAN+rVV10 relaxation, perturbation theory with a field and Allen–Feldman sums in our DFT code (99 atoms): 376 s on 16 vCPUs (AMD EPYC)."]}